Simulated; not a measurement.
{"formula": "LiMg4Os2H13", "space_group": "P6_3/mmc", "property": "surface energy and band edges", "of": {"face": "(1 0 -1 1)", "termination": "MgH, with MgH3 at 0.17 Å beneath it as cut"}, "method": {"name": "r²SCAN on a slab, with HSE06 for the band edges that are marked so", "program": "dft", "known_error": "In our tests on ten faces, ionisation energies were on average 0.4 eV off in HSE06 and 0.8 in r²SCAN, and up to 1.1 and 1.7 too low (MgO), and seven faces' affinities 0.3 and 0.4 eV off on average, and up to 0.9 and 1.2; the surface energy is untested."}, "notes": ["The band edges are the crystal's own, and leave out the face's states in the gap.", "The cut breaks 29.4 Mg–H (2.24 to 2.40 Å) and 2.3 Os–H (1.68 Å) bonds per nm², for the two new faces together.", "The slab is bare and stoichiometric. A learned potential (PET-OMat) chose its cut and starting positions, from which r²SCAN relaxed it, with its middle held. A reconstruction may have been missed.", "The remaining notes are on the crystal's structure and ground state.", "The gap in r²SCAN is typically 20 to 30% too narrow, by our tests.", "With spin–orbit coupling a gap in r²SCAN is usually too narrow, so it needn't be nearer the real one than the gap without."], "caution": "Some of these results are doubtful; see the notes after them.", "values": {"surface_energy_J_per_m2": 0.93, "ionisation_energy_eV": 5.29, "electron_affinity_eV": 1.54, "ionisation_energy_hse06_eV": 5.82, "electron_affinity_hse06_eV": 1.23, "gap_at_face_eV": 2.29, "filled_surface_states_above_valence_top_eV": 0.27, "empty_surface_states_below_conduction_bottom_eV": 1.19, "tensile_surface_stress_averaged_over_directions_N_per_m": 0.3, "outer_atoms_move_out_from_slab_middle_A": {"H": 0.36, "Mg": -0.37}}, "structure": {"cell": {"a": 4.696, "c": 18.359}, "sites": [["Li", "2c", "1/3", "2/3", 0.25], ["Mg", "4e", 0, 0, 0.1493], ["Mg", "4f", "1/3", "2/3", 0.5525], ["Os", "4f", "1/3", "2/3", 0.1046], ["H", "2b", 0, 0, 0.25], ["H", "12k", 0.1648, 0.3296, 0.0514], ["H", "12k", 0.4992, 0.9984, 0.1604]], "relaxed_in": "r²SCAN", "starting_structure": "a calculated one from the Materials Project", "slab": {"atoms": 200, "thickness_A": 19.9, "surface_cell": {"a": 4.7, "b": 18.95, "gamma": 82.9}}}, "ground_state": {"method": "r²SCAN", "program": "dft", "energy_above_hull_meV_per_atom": 0, "magnetic_order": "none"}, "notes_on_the_results": {"notes": ["The values leave out spin–orbit coupling, which takes the crystal's gap from 3.74 to 3.61 eV, and can move both band edges.", "Another cut of this face, which the learned potential puts about as low or lower, wasn't calculated to the end or failed a check."]}, "run_times": {"this_property": ["The learned potential PET-OMat, first guess at the structure, which DFT may not use (40 atoms): 7 s on 4 vCPUs (AMD EPYC).", "The learned potential PET-OMat, screening and relaxations of candidate slabs, 4 runs: from 3.5 min (at most 128 atoms, 1 face) to 12 min (at most 200 atoms, 5 faces) on 16 vCPUs (AMD EPYC), summing to 27 min.", "r²SCAN relaxation in a fixed cell, 8 runs (cell with vacuum): from 10 s (40 atoms, 16 k-points, 5 steps) to 87 s (200 atoms, 4 k-points, 12 steps) on 16 vCPUs (AMD EPYC), summing to 5.7 min.", "r²SCAN single point, 5 runs (40 atoms): from 9 s (9 k-points, cell with vacuum) to 25 s (70 k-points) on 4 vCPUs (AMD EPYC), summing to 79 s.", "r²SCAN single point, 9 runs (cell with vacuum): from 10 s (80 atoms, 25 k-points) to 75 s (200 atoms, 10 k-points) on 16 vCPUs (AMD EPYC), summing to 5.3 min.", "r²SCAN single point with band energies, 4 runs (cell with vacuum): from 19 s (80 atoms, 25 k-points, bands at 12 k-points) to 2.2 min (200 atoms, 10 k-points, bands at 12 k-points) on 16 vCPUs (AMD EPYC), summing to 6.1 min.", "r²SCAN single point with band energies, 2 runs (40 atoms, bands at 1 k-point): 5 s (16 k-points) and 10 s (50 k-points) on 4 vCPUs (AMD EPYC).", "HSE06 single point with band energies (40 atoms, 16 k-points, bands at 1 k-point): 17 s on 16 vCPUs (AMD EPYC).", "HSE06 single point, 3 runs (cell with vacuum): from 15 s (40 atoms, 9 k-points) to 66 s (120 atoms, 3 k-points) on 16 vCPUs (AMD EPYC), summing to 2.4 min.", "Together these used 13 vCPU-hours.", "These runs were for 4 cuts of its faces together."]}}